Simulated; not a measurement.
{"formula": "V2Pd5Pt4", "space_group": "P2/m", "property": "Bader charges", "method": {"name": "r²SCAN, with Bader's analysis of the density", "program": "our DFT code", "known_error": "In our tests on over 100 crystals, our DFT code's and VASP's mean charges of an element differed by 0.01 e in the median, and by about 0.3 e at most, in perchlorates, where our DFT code's match a calculation with all the electrons."}, "notes": ["Sites are numbered by element in the order of the structure's list, and are given only where an element's atoms differ by 0.05 e or more.", "A Bader charge is not an oxidation state: in a salt it's usually smaller, and in an alloy it also counts how the atoms share the space.", "Our own script averages the atoms' charges, and gives any maximum of the density on a bond between two like atoms of a non-metal or metalloid to those atoms.", "Electrons between the atoms, as in an electride, count as an atom's unless the density has a maximum there.", "The values leave out spin–orbit coupling."], "caution": "The crystal's structure or ground state is in some doubt; see the notes after the results.", "values": {"mean_charges_e": {"V": 1.25, "Pd": -0.04, "Pt": -0.58}, "charges_of_unlike_sites_e": {"Pd1": 0.01, "Pd2": -0.05, "Pd3": -0.05, "Pt1": -0.71, "Pt2": -0.45}, "mean_basin_volumes_Å3": {"V": 9.0, "Pd": 15.4, "Pt": 17.6}}, "structure": {"cell": {"a": 6.864, "b": 2.718, "c": 8.887, "beta": 93.79}, "sites": [["V", "2m", 0.4276, 0, 0.3578], ["Pd", "1a", 0, 0, 0], ["Pd", "2m", 0.0558, 0, 0.3088], ["Pd", "2m", 0.3243, 0, 0.8412], ["Pt", "2n", 0.2505, 0.5, 0.5628], ["Pt", "2n", 0.3192, 0.5, 0.1204]], "relaxed_in": "r²SCAN", "starting_structure": "a calculated one from the Alexandria database"}, "ground_state": {"method": "r²SCAN", "program": "our DFT code", "energy_above_hull_meV_per_atom": 79, "magnetic_order": "antiferromagnetic"}, "notes_on_the_results": {"notes": ["The remaining notes are on the crystal's structure and ground state.", "Only some starts reach its moments, and DFT often gives such a metal moments that the real one lacks, so this one's may not be real."]}, "run_times": {"this_property": ["Our DFT code, r²SCAN single point with Bader charges (22 atoms, 320 k-points, spin-polarised): 2.3 min on 16 vCPUs (Intel Xeon)."]}}